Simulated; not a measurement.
{"formula": "Ca3Ag4Ga2", "space_group": "C2/m", "property": "Bader charges", "method": {"name": "r²SCAN, with Bader's analysis of the density", "program": "our DFT code", "known_error": "In our tests on over 100 crystals, our DFT code's and VASP's mean charges of an element differed by 0.01 e in the median, and by about 0.3 e at most, in perchlorates, where our DFT code's match a calculation with all the electrons."}, "notes": ["Sites are numbered by element in the order of the structure's list, and are given only where an element's atoms differ by 0.05 e or more.", "A Bader charge is not an oxidation state: in a salt it's usually smaller, and in an alloy it also counts how the atoms share the space.", "Our own script averages the atoms' charges, and gives any maximum of the density on a bond between two like atoms of a non-metal or metalloid to those atoms.", "Electrons between the atoms, as in an electride, count as an atom's unless the density has a maximum there."], "values": {"mean_charges_e": {"Ca": 1.4, "Ag": -0.86, "Ga": -0.38}, "charges_of_unlike_sites_e": {"Ag1": -0.83, "Ag2": -0.89}, "mean_basin_volumes_Å3": {"Ca": 14.7, "Ag": 28.2, "Ga": 23.7}}, "structure": {"cell": {"a": 10.802, "b": 4.65, "c": 8.799, "beta": 112.65}, "sites": [["Ca", "2a", 0, 0, 0], ["Ca", "4i", 0.3556, 0, 0.3134], ["Ag", "4i", 0.0934, 0, 0.4172], ["Ag", "4i", 0.2768, 0, 0.9289], ["Ga", "4i", 0.351, 0, 0.6787]], "relaxed_in": "r²SCAN", "starting_structure": "a calculated one from the Alexandria database"}, "ground_state": {"method": "r²SCAN", "program": "our DFT code", "energy_above_hull_meV_per_atom": 50, "magnetic_order": "none"}, "run_times": {"this_property": ["Our DFT code, r²SCAN single point with Bader charges (9 atoms, 480 k-points): 16 s on 16 vCPUs (AMD EPYC)."]}}